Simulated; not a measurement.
{"formula": "CoAgZn2", "space_group": "P4/mmm", "property": "magnetocrystalline anisotropy and orbital moments", "method": {"name": "r²SCAN with spin–orbit coupling, in the projected form, by second variation, summed by tetrahedra", "program": "dft", "known_error": "On 20 ferromagnetic metals in our tests, given their measured structures and orders, it had the measured easy direction for 16 and the anisotropy constant within a factor of two for 10, but another order can reverse its sign. r²SCAN has no unique form for spins that can tilt. On 60 random magnets with small cells, in the DFT code but with smearing, older PAW data and coarser k-meshes, the spin–orbit part in its multicollinear form, which we trust less, differed from the projected form's by a median of 21%, and had the other sign for 6. In the projected form, second variation came within 10% of self-consistent runs for 56 of the 58 of those that had both."}, "notes": ["In the calculated order, spins are opposed in all of the Co–Co pairs at 2.96 Å and in none at 4.19 Å. The real crystal's pattern can be another.", "The anisotropy is for 0 K, and includes the dipolar energy. We haven't tested the orbital moments against measurements.", "The remaining notes are on the crystal's structure and ground state.", "r²SCAN puts the magnetic metals Cr, Fe and Co too low in energy beside many of their compounds, so one that has been made can seem unstable, most of all where that element is among its competing phases.", "r²SCAN can give a metal moments that are too large, or that the real one lacks, and can choose the wrong order."], "values": {"anisotropy_constant_MJ_per_m3": 0.22, "anisotropy_energy_meV_per_magnetic_atom": 0.076, "easy_axis": "c", "direction_is_clear_of_the_k_point_error": true, "orbital_moments_μB": {"spins along c": {"Co": 0.066}, "spins along a": {"Co": 0.069}}}, "structure": {"cell": {"a": 2.961, "c": 6.263}, "sites": [["Co", "1a", 0, 0, 0], ["Ag", "1b", 0, 0, 0.5], ["Zn", "2h", 0.5, 0.5, 0.2157]], "relaxed_in": "r²SCAN", "starting_structure": "a calculated one from the Alexandria database"}, "ground_state": {"method": "r²SCAN", "program": "dft", "energy_above_hull_meV_per_atom": 52, "magnetic_order": "antiferromagnetic"}, "notes_on_the_results": {"notes": ["Spin–orbit coupling is added to the collinear state by second variation. In r²SCAN the spin moments within atomic spheres are Co ±1.55 μB.", "The easy axis is c. Spins at right angles to it, along a, cost 0.076 meV per magnetic atom more, so K = 0.222 MJ/m³, to within about 0.008 from the k-points and how they are summed.", "In meV per magnetic atom, the energy along a less that along c is made of +0.070 from spin–orbit coupling in second variation with smearing, −0.003 from removing the smearing and +0.009 from the dipolar fields between the atoms (without a sample's shape). Half the change in each element's spin–orbit energy is Co +0.074, Ag −0.001, Zn −0.006. That splits what two elements cause together equally between them, and would add up to the first part if second order were exact.", "Orbital moments are means over a site's atoms, projected on orthogonalised (Löwdin) atomic orbitals, in second variation, and positive where parallel to the atom's spin.", "The dipolar part is summed over the spin density of the run without spin–orbit coupling. It leaves out each atom's field on itself, taking an atom to be all the points that lie nearest to it. With touching spheres as the atoms, it would be +0.008 meV per magnetic atom, in place of +0.009.", "In its projected form, r²SCAN sees the spin density only along the direction that is being tested, so a tilt of the spins away from that direction has no exchange field.", "The finest k-mesh has 3,456 points. The directions' energies are summed on it by tetrahedra, which have no smearing but converge more slowly with the k-mesh. The density, the spin and orbital moments and the elements' shares have a Gaussian smearing of 0.1 eV. The PAW data and the cutoff, of 561 eV, are the defaults of the DFT code."]}, "run_times": {"this_property": ["r²SCAN single point (8 atoms, 432 k-points, spin-polarised): 11 s on 4 vCPUs (Intel Xeon).", "NumPy and SciPy, dipolar sum over the spin density: 2 s on 4 vCPUs (Intel Xeon).", "r²SCAN single point with force-theorem magnetic anisotropy, continued from the converged state (8 atoms, 432 k-points, 3,456-point k-mesh for the non-self-consistent bands, spin-polarised): 2.5 min on 4 vCPUs (Intel Xeon).", "Together these used 11 vCPU-minutes."]}}